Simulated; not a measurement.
{"formula": "Sc7GeS5", "space_group": "Cmcm", "property": "relaxed structure and formation energy", "method": {"name": "r²SCAN", "program": "dft", "known_error": "On compounds other than oxides and halides in our tests, it missed measured formation enthalpies by 0.06 eV per atom and volumes by 1.6% on average. Its competing phases and elements may have used any of our builds. Put on one zero, their energies agreed within 0.13 meV per atom in nine of ten, but about one magnetic run in fifty ended in another state."}, "notes": ["A learned potential took the relaxation's first steps, and DFT finished it. No distortion of lower symmetry was looked for, except any that an order of spins or orbitals brings, so the crystal may be unstable against one.", "The hull is built from a list of measured and predicted phases of these elements, in the same method. Most of those were relaxed by a learned potential and then loosely by DFT, which in a few left the potential's cell as it was.", "In our tests the cohesive energies of 22 transition metals missed by 0.4 eV per atom on average, and a compound carries its elements' errors in proportion.", "The states at the Fermi level are averaged over about 0.1 eV.", "A label such as Sc1 counts that element's sites, in the structure's order.", "The formation energy is relative to hcp Sc (ferromagnetic in r²SCAN, unlike the real metal; the moments lower that metal by about 40 meV per Sc atom), diamond Ge and orthorhombic S₈.", "Our list of phases has no other structure of this formula, so none was compared."], "structure": {"cell": {"a": 3.707, "b": 12.062, "c": 21.574}, "sites": [["Sc", "4c", 0, 0.4677, 0.25], ["Sc", "8f", 0, 0.094, 0.6148], ["Sc", "8f", 0, 0.1837, 0.1783], ["Sc", "8f", 0, 0.3606, 0.537], ["Ge", "4c", 0, 0.8047, 0.25], ["S", "4a", 0, 0, 0], ["S", "8f", 0, 0.2749, 0.0726], ["S", "8f", 0, 0.4526, 0.6429]], "relaxed_in": "r²SCAN", "before_relaxation": {"source": "a calculated one from the Alexandria database", "space_group": "Cmcm", "cell": {"a": 3.714, "b": 12.08, "c": 21.627}, "sites": [["Sc", "4c", 0, 0.4679, 0.25], ["Sc", "8f", 0, 0.0933, 0.6153], ["Sc", "8f", 0, 0.1839, 0.178], ["Sc", "8f", 0, 0.3619, 0.5369], ["Ge", "4c", 0, 0.8042, 0.25], ["S", "4a", 0, 0, 0], ["S", "8f", 0, 0.2752, 0.0724], ["S", "8f", 0, 0.4522, 0.643]]}}, "values": {"formation_energy_eV_per_atom": -1.807, "energy_above_hull_meV_per_atom": 15, "cohesive_energy_eV_per_atom": 5.41, "band_gap_eV": 0.0, "states_at_fermi_level_per_eV_per_atom": 0.6, "unenhanced_sommerfeld_coefficient_mJ_per_K2_per_mol_of_atoms": 1.42, "density_g_per_cm3": 3.77, "volume_Å3_per_atom": 18.55, "magnetic_order": "none", "dimensions_of_bonding": 3, "is_polar": false, "nearest_neighbours_Å": {"Sc–S": 2.5, "Sc–Ge": 2.7}, "neighbours": {"Sc1": "2 S at 2.50 Å, 2 Ge at 2.70 Å and 8 Sc (4 at 3.53 and 4 at 3.55 Å)", "Sc2": "5 S (2 at 2.59, 2 at 2.60 and 1 at 2.72 Å), 1 Ge at 3.16 Å and 12 Sc at 3.53 to 3.80 Å", "Sc3": "3 S (1 at 2.53 and 2 at 2.59 Å), 2 Ge at 2.82 Å and 11 Sc (1 at 3.09 and 10 at 3.54 to 3.76 Å)", "Sc4": "6 S at 2.54 to 2.63 Å and 12 Sc at 3.61 to 3.80 Å [ScS₆ octahedron]", "Ge": "8 Sc (2 at 2.70, 4 at 2.82 and 2 at 3.16 Å)", "S1": "6 Sc (4 at 2.63 and 2 at 2.72 Å)", "S2 and S3": "6 Sc at 2.50 to 2.60 Å"}, "shortest_distances_of_other_pairs_Å": {"Ge–Ge": 3.71}, "lowest_mixture_of_other_formulas": [{"formula": "ScS", "space_group": "P6_3/mmc", "share_of_atoms": 0.769, "formation_energy_eV_per_atom": -2.123, "structure_is_by_analogy": true}, {"formula": "Sc5Ge3", "space_group": "P6_3/mcm", "share_of_atoms": 0.205, "formation_energy_eV_per_atom": -0.919, "structure_is_from": "the Materials Project"}, {"formula": "Sc", "share_of_atoms": 0.026}], "energy_above_that_mixture_meV_per_atom": 15}, "notes_on_the_results": {"notes": ["Through its 2 to 6 S, each Sc shares edges with 0 to 12 Sc, and corners with 6 to 10 Sc (Sc–S–Sc 87 to 180°). That count leaves out Ge.", "No lower state came from starting with parallel or opposed spins."]}, "run_times": {"relaxation_and_ground_state": ["The learned potential PET-MAD, first guess at the structure, which DFT may not use (26 atoms): 15 s on 4 vCPUs (Intel Xeon).", "r²SCAN single point (26 atoms, 24 k-points, spin-polarised): 43 s on 4 vCPUs (AMD EPYC).", "r²SCAN single point, 13 runs: from 14 s (26 atoms, 80 k-points, light settings) to 2.5 min (52 atoms, 48 k-points, spin-polarised, light settings) on 16 vCPUs (AMD EPYC), summing to 8.9 min.", "r²SCAN relaxation (26 atoms, 80 k-points, 5 steps): 28 s on 16 vCPUs (AMD EPYC).", "r²SCAN single point with band energies (26 atoms, 96 k-points, bands at 101 k-points): 35 s on 16 vCPUs (AMD EPYC).", "Together these used 2.7 vCPU-hours."]}}